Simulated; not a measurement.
{"material": "amorphous Zr₂Al₂O₇", "defect": "Ag in place of Al", "method": "These results are calculated by density functional theory, in the hybrid HSE06 unless a key names another functional. The film is modelled by 6 periodic cells, with no surface, which were chosen from 8 for a low energy and a wide gap. First the learned potential PET-MAD-S 1.6 quenched them from the melt at about 60 K/ps, with springs to keep hot anions from pairing. r²SCAN then aged each by keeping whichever of over 100 local disturbances lowered it, and r²SCAN+rVV10 relaxed it to zero stress. Plain r²SCAN then relaxed its atoms once more. Each site is a random Al atom of a cell. The film only relaxes about the defect, and isn't melted or annealed with it, so an impurity that was there during growth may be bonded otherwise. Our plane-wave PAW DFT code relaxed each charge at fixed volume and spin, first in r²SCAN (500 eV) from distorted starts and from the neighbouring charges' structures, and then in HSE06 (450 eV) from the best of those, at Γ. Spin–orbit coupling and zero-point motion are left out. Charged cells have Kumagai and Oba's correction, and vertical levels that of Gake et al., both in our own code, with the film's dielectric constants from perturbation theory in r²SCAN, at Γ in one to three of its cells.", "known_error": "In our tests, mostly on vacancies, H and main-group guests in oxides and nitrides, a site's thermodynamic level in HSE06 moved by 0.05 eV in VASP at the same structures (root mean square), by 0.2 in a cell four times as large, and by 0.2 with 60% more starts, which moved a mean of six sites by 0.1. Most hardly moved, and a few by 1 eV or more. Those starts moved HSE06's vertical levels by 0.4 eV, and formation energies in both HSE06 and r²SCAN by 0.2, apart from two sites in Si₃N₄. Where we compared them, HSE06's gaps of such cells lay from about 1.5 eV under measured ones (SiO₂ and AlN) to about 1 over (Nb₂O₅), so whether a level near an edge is in a real film's gap isn't settled.", "check_against_measurements": "In HSE06, eleven vertical levels in amorphous oxides were 0.9 eV from measured absorption, photoemission and detrapping energies (root mean square), which misses our bar of 0.6, though an absorption also has the attraction that these leave out. The error in a change was 1.2 eV, against 2.1 for predicting none. HSE06's thermodynamic levels in two silicate glasses failed against redox potentials in melts: under 80% of pairs were in order, and changes were worse than predicting none. A melt compensates each charge and these cells don't, and the errors follow the defect's charge, by about 1 eV for each unit.", "definitions": "A level is the Fermi level at which two relaxed charges are equal in energy, whatever barrier lies between them. A vertical level keeps the atoms of its first charge, and has no attraction between electron and hole. Each method's edges are its own highest filled and lowest empty levels of the same cell with nothing added. They can be tail states, and they and the film's own traps can lie on the miscoordinated atoms that a fast quench leaves. U is the level at which a charge gains an electron less that at which it loses one. It is given only at sites where every carrier is on or beside the defect, and the spin on the Ag changes in both steps with no bond between anions made or broken, so its mean needn't be the difference of the mean levels. A carrier counts as spread if under about half of it lies in a sphere of 15 atoms' volume. So small a cell can't hold a shallow, hydrogen-like state. A state with no unpaired electron is spin-restricted. Each method has its own state of each charge, which is the lowest that it found, except that one with a spread carrier has to be 0.7 eV lower to count, and one with a carrier trapped elsewhere 0.5 eV. Charges that weren't tried can be lower, as the film itself can trap further carriers. A bond is any contact within 0.45 Å of the covalent radii's sum that no third atom bridges at over 80°. Formation energies have the Fermi level at the method's own valence edge, and exchange atoms with fcc Ag and fcc Al. They leave out what the glass itself gained, where undoing the defect shows a gain. If the Ag held all the change, its formal valence would be the charge plus 3. An atom's spin or share is that in its Voronoi cell.", "charges_tried": ["+1", "0", "−1", "−2"], "site": "3 of 6", "place_angstrom": [3.03, 5.37, 9.95], "bonds_of_the_Al_that_was_there_in_r2scan": "O at 1.81, O at 1.81, O at 1.88, O at 1.91, O at 1.94 Å", "the_host_cells_atoms_by_number_of_bonds_in_r2scan": {"Al": {"4": 6, "5": 11, "6": 3}, "O": {"2": 1, "3": 41, "4": 27, "5": 1}, "Zr": {"6": 5, "7": 9, "8": 6}}, "structure_before_relaxing_made_from_the_r2scan_host": {"lattice_angstrom": [[10.714, -0.112, -0.117], [-0.111, 10.955, 0.181], [-0.117, 0.184, 10.579]], "positions_angstrom": {"Al1": [8.22, 5.97, 4.53], "Al2": [-0.12, 9.54, 8.45], "Al3": [1.67, 11.92, 8.99], "Al4": [2.36, 6.04, 5.57], "Al5": [3.88, 1.42, 3.73], "Al6": [2.24, 8.37, 7.06], "Al7": [3.09, 9.42, 4.25], "Al8": [5.32, 5.04, 1.35], "Al9": [0.44, 10.5, 5.94], "Al10": [8.19, 6.18, 1.5], "Al11": [6.21, 10.92, 4.42], "Al12": [10.07, 7.25, 6.2], "Al13": [9.05, 4.87, 7.51], "Al14": [2.43, 8.72, 9.98], "Al15": [0.48, 9.7, 2.77], "Al16": [6.4, 0.67, 9.99], "Al17": [9.58, 0.92, 4.0], "Al18": [8.04, 8.99, 10.18], "Al19": [10.27, 1.46, 7.39], "O20": [3.46, 7.43, 6.14], "O21": [1.35, 4.75, 6.34], "O22": [5.18, 2.95, 7.46], "O23": [4.55, 4.38, 10.53], "O24": [7.58, 3.0, 1.59], "O25": [10.49, 10.19, 4.18], "O26": [0.03, 1.33, 9.42], "O27": [7.52, 8.66, 8.51], "O28": [3.18, 10.85, 3.2], "O29": [9.52, 5.05, 0.88], "O30": [9.71, 9.64, 9.77], "O31": [1.08, 7.31, 6.11], "O32": [3.54, 7.08, 9.63], "O33": [7.69, 10.77, 10.78], "O34": [8.66, 0.64, 7.5], "O35": [5.28, 4.23, 2.88], "O36": [8.04, 10.95, 4.48], "O37": [4.25, 8.09, 3.63], "O38": [9.62, 4.55, 9.16], "O39": [3.62, 9.01, 1.01], "O40": [9.45, 2.41, 0.06], "O41": [1.24, 5.3, 9.75], "O42": [9.86, 9.13, 6.68], "O43": [9.32, 5.28, 5.77], "O44": [4.66, 10.03, 5.07], "O45": [3.22, 2.28, 2.34], "O46": [9.79, 1.19, 2.27], "O47": [10.56, 1.17, 5.52], "O48": [6.85, 3.41, 5.56], "O49": [5.54, 9.14, 7.09], "O50": [0.85, 3.25, 1.36], "O51": [8.86, 7.26, 0.18], "O52": [2.43, 5.87, 3.78], "O53": [8.99, 2.66, 4.07], "O54": [9.31, 3.02, 7.04], "O55": [4.94, 0.8, 0.14], "O56": [1.74, 8.62, 3.27], "O57": [7.41, 7.53, 2.46], "O58": [2.77, 5.2, 1.28], "O59": [2.07, 10.51, 10.01], "O60": [8.18, 5.06, 3.06], "O61": [6.55, 6.13, 5.12], "O62": [6.73, 2.38, 9.48], "O63": [6.9, 5.35, 0.56], "O64": [1.14, 8.31, 8.6], "O65": [1.11, 2.54, 7.71], "O66": [3.78, 1.5, 5.49], "O67": [9.22, 7.45, 4.58], "O68": [6.28, -2.27, 10.36], "O69": [6.42, 0.61, 5.99], "O70": [7.17, 8.8, 5.33], "O71": [0.19, 4.42, 3.54], "O72": [3.35, 1.3, 7.99], "O73": [9.58, 9.36, 1.94], "O74": [1.88, 2.93, 4.71], "O75": [3.47, 9.21, 8.28], "O76": [1.38, 7.54, 0.54], "O77": [9.65, 6.64, 7.86], "O78": [4.77, 6.65, 1.66], "O79": [1.06, -0.05, 1.41], "O80": [2.39, 2.13, 10.19], "O81": [5.61, 6.62, 7.51], "O82": [6.43, 9.87, 2.97], "O83": [0.66, 10.96, 7.73], "O84": [7.36, 4.45, 8.02], "O85": [3.86, 4.81, 5.86], "O86": [3.2, 4.16, 8.53], "O87": [5.94, 11.2, 8.5], "O88": [2.13, 9.81, 5.86], "O89": [5.67, 1.46, 3.52], "Zr90": [3.04, 0.32, 0.98], "Zr91": [10.71, 3.5, 5.26], "Zr92": [9.77, 0.45, 11.0], "Zr93": [5.72, 4.83, 6.61], "Zr94": [4.5, 0.0, 6.83], "Zr95": [7.2, 2.18, 7.24], "Zr96": [2.76, 7.1, 2.16], "Zr97": [7.54, 9.91, 7.02], "Zr98": [5.23, 8.06, 8.8], "Zr99": [9.63, 3.32, 2.13], "Zr100": [2.14, 3.94, 2.8], "Zr101": [8.36, 9.04, 3.54], "Zr102": [10.45, 6.58, 9.86], "Zr103": [5.53, 8.5, 1.83], "Zr104": [5.37, 7.84, 5.46], "Zr105": [7.83, 4.01, 10.19], "Zr106": [4.36, 2.7, 9.4], "Zr107": [0.49, 3.38, 9.95], "Zr108": [6.79, 3.18, 3.46], "Zr109": [2.87, 3.12, 6.61], "Ag110": [3.03, 5.37, 9.95]}}, "gap_in_hse06_ev": 5.06, "gap_in_r2scan_ev": 3.94, "levels": [{"charges": "+1/0", "above_valence_edge_in_hse06_ev": 1.1, "below_conduction_edge_in_hse06_ev": 3.96, "above_valence_edge_in_r2scan_ev": 0.44, "notes_on_hse06": ["Here a carrier lies mainly on the film's atoms beyond the defect's first neighbours at charge +1, in a trap that the film has anyway or that the defect made."]}, {"charges": "0/−1", "above_valence_edge_in_hse06_ev": 1.59, "below_conduction_edge_in_hse06_ev": 3.47, "above_valence_edge_in_r2scan_ev": 1.05}, {"charges": "−1/−2", "above_valence_edge_in_hse06_ev": 2.22, "below_conduction_edge_in_hse06_ev": 2.85, "above_valence_edge_in_r2scan_ev": 1.65}], "vertical_levels": [{"from_charge": "0", "to_charge": "−1", "above_valence_edge_in_hse06_ev": 2.85, "below_conduction_edge_in_hse06_ev": 2.22}, {"from_charge": "−1", "to_charge": "0", "above_valence_edge_in_hse06_ev": 0.47, "below_conduction_edge_in_hse06_ev": 4.6}, {"from_charge": "−1", "to_charge": "−2", "above_valence_edge_in_hse06_ev": 3.62, "below_conduction_edge_in_hse06_ev": 1.45}, {"from_charge": "−2", "to_charge": "−1", "above_valence_edge_in_hse06_ev": 0.7, "below_conduction_edge_in_hse06_ev": 4.37}], "u_by_charge_in_hse06_ev": {"−1": 0.63}, "states_in_hse06": [{"charge": "+1", "unpaired_electrons": 1, "carriers": "some trapped elsewhere in the film", "lowest_of_the_charges_tried_at_fermi_levels": "below 1.10 eV", "formation_energy_in_r2scan_ev": 7.6, "correction_included_in_hse06_ev": 0.3, "bonds_of_the_added_Ag": "O at 1.94, O at 1.95, O at 1.98, O at 2.05 Å", "atoms_with_most_spin": [{"atom": "O40", "spin": 0.77, "from_the_added_atom_angstrom": 6.3, "bonds": "Zr at 2.21, Zr at 2.23, Zr at 2.28 Å"}, {"atom": "O24", "spin": 0.17, "from_the_added_atom_angstrom": 5.8, "bonds": "Zr at 2.06, Zr at 2.09, Zr at 2.17 Å"}], "other_minima": [{"uncorrected_energy_over_this_in_hse06_ev": 0.8, "unpaired_electrons": 3}, {"uncorrected_energy_over_this_in_hse06_ev": 0.82, "unpaired_electrons": 1, "carriers": "on or beside the defect"}, {"uncorrected_energy_over_this_in_hse06_ev": 0.94, "unpaired_electrons": 3}, {"uncorrected_energy_over_this_in_hse06_ev": 1.01, "unpaired_electrons": 1, "carriers": "on or beside the defect"}], "unpaired_electrons_tried_in_either_method": [1, 3], "starts": {"HSE06": 7, "r²SCAN": 22}, "largest_force_ev_per_angstrom": 0.019, "relaxed_positions_of_atoms_that_moved_over_0.15_angstrom": {"Al5": [3.72, 1.57, 3.78], "Al8": [5.05, 5.03, 1.32], "Al13": [9.13, 4.8, 7.63], "Al14": [2.21, 8.73, 10.14], "Al16": [6.4, 0.42, 9.94], "O20": [3.54, 7.35, 6.04], "O21": [1.42, 4.5, 6.06], "O23": [5.18, 3.93, 10.55], "O26": [0.01, 1.55, 9.45], "O28": [3.04, 10.94, 3.31], "O29": [9.25, 4.98, 0.7], "O31": [1.13, 7.11, 6.2], "O32": [3.6, 7.58, 9.88], "O36": [7.98, 11.1, 4.29], "O37": [4.11, 8.16, 3.58], "O38": [10.06, 4.41, 9.09], "O39": [3.51, 9.09, 1.15], "O40": [9.04, 2.34, 0.07], "O41": [1.47, 5.62, 9.53], "O45": [3.28, 2.16, 2.07], "O46": [9.94, 1.31, 2.2], "O47": [10.62, 1.28, 5.43], "O49": [5.68, 8.78, 6.99], "O50": [0.82, 3.48, 1.06], "O55": [4.97, 0.63, 0.11], "O58": [3.17, 5.05, 1.28], "O61": [6.59, 6.23, 5.4], "O62": [6.65, 2.09, 9.26], "O63": [6.74, 5.48, 0.67], "O66": [3.72, 1.26, 5.58], "O68": [6.35, -2.15, 10.45], "O70": [7.2, 8.97, 5.29], "O71": [0.34, 4.1, 3.49], "O74": [2.68, 2.95, 4.39], "O75": [3.52, 9.22, 7.99], "O76": [1.29, 7.45, 0.63], "O81": [5.21, 6.25, 8.32], "O84": [7.44, 4.41, 8.15], "O85": [3.9, 4.82, 6.01], "O86": [3.07, 3.94, 8.59], "O87": [5.84, 10.56, 8.62], "O88": [2.0, 9.72, 5.81], "O89": [5.57, 1.53, 3.67], "Zr91": [10.51, 3.51, 5.24], "Zr93": [5.71, 4.91, 6.79], "Zr94": [4.49, -0.17, 6.84], "Zr98": [5.31, 8.3, 8.88], "Zr100": [2.25, 3.86, 2.58], "Zr102": [10.36, 6.42, 9.93], "Zr104": [5.36, 7.94, 5.2], "Zr105": [7.29, 3.98, 10.34], "Zr106": [4.44, 2.48, 9.41], "Zr107": [1.14, 3.6, 9.62], "Zr109": [3.0, 2.97, 6.48], "Ag110": [3.35, 5.84, 9.08]}}, {"charge": "0", "unpaired_electrons": 0, "carriers": "on or beside the defect", "lowest_of_the_charges_tried_at_fermi_levels": "above 1.10 eV and below 1.59 eV", "formation_energy_in_r2scan_ev": 8.04, "bonds_of_the_added_Ag": "O at 1.94, O at 1.94, O at 1.98, O at 2.05 Å", "other_minima": [{"uncorrected_energy_over_this_in_hse06_ev": 0.31, "unpaired_electrons": 2, "carriers": "some trapped elsewhere in the film"}], "unpaired_electrons_tried_in_either_method": [0, 2], "starts": {"HSE06": 2, "r²SCAN": 18}, "largest_force_ev_per_angstrom": 0.01, "relaxed_positions_of_atoms_that_moved_over_0.15_angstrom": {"Al4": [2.41, 5.93, 5.49], "Al5": [3.71, 1.57, 3.78], "Al8": [5.06, 5.01, 1.32], "Al13": [9.13, 4.8, 7.65], "Al14": [2.2, 8.72, 10.14], "Al16": [6.37, 0.37, 9.95], "Al18": [8.16, 9.02, 10.27], "O20": [3.54, 7.35, 6.04], "O21": [1.42, 4.5, 6.05], "O23": [5.17, 3.87, 10.6], "O24": [7.5, 2.99, 1.76], "O26": [0.08, 1.51, 9.4], "O28": [3.04, 10.94, 3.31], "O29": [9.29, 4.98, 0.75], "O31": [1.12, 7.11, 6.2], "O32": [3.59, 7.59, 9.88], "O36": [7.98, 11.07, 4.34], "O37": [4.11, 8.15, 3.58], "O38": [10.08, 4.44, 9.09], "O39": [3.5, 9.08, 1.17], "O40": [9.07, 2.34, 0.08], "O41": [1.47, 5.61, 9.54], "O45": [3.27, 2.16, 2.08], "O46": [9.94, 1.28, 2.24], "O49": [5.67, 8.77, 6.99], "O50": [0.84, 3.44, 1.06], "O55": [4.96, 0.61, 0.12], "O58": [3.16, 5.06, 1.27], "O61": [6.59, 6.22, 5.44], "O62": [6.65, 2.04, 9.27], "O63": [6.76, 5.42, 0.67], "O65": [1.24, 2.48, 7.62], "O66": [3.7, 1.25, 5.59], "O68": [6.33, -2.11, 10.46], "O69": [6.42, 0.54, 6.13], "O71": [0.33, 4.06, 3.48], "O74": [2.69, 2.96, 4.39], "O75": [3.51, 9.21, 7.98], "O76": [1.28, 7.45, 0.63], "O80": [2.49, 2.01, 10.16], "O81": [5.21, 6.25, 8.34], "O84": [7.44, 4.38, 8.17], "O85": [3.91, 4.83, 6.03], "O86": [3.07, 3.93, 8.61], "O87": [5.82, 10.55, 8.62], "O88": [2.0, 9.7, 5.79], "O89": [5.56, 1.55, 3.69], "Zr91": [10.51, 3.51, 5.23], "Zr92": [9.76, 0.62, 10.92], "Zr93": [5.72, 4.9, 6.84], "Zr94": [4.48, -0.17, 6.83], "Zr98": [5.3, 8.3, 8.89], "Zr100": [2.24, 3.86, 2.58], "Zr102": [10.34, 6.4, 9.95], "Zr104": [5.36, 7.93, 5.21], "Zr105": [7.37, 3.83, 10.4], "Zr106": [4.44, 2.48, 9.43], "Zr107": [1.12, 3.58, 9.64], "Zr109": [3.0, 2.97, 6.49], "Ag110": [3.35, 5.83, 9.1]}}, {"charge": "−1", "unpaired_electrons": 1, "carriers": "on or beside the defect", "lowest_of_the_charges_tried_at_fermi_levels": "above 1.59 eV and below 2.22 eV", "formation_energy_in_r2scan_ev": 9.09, "correction_included_in_hse06_ev": -0.1, "bonds_of_the_added_Ag": "O at 2.05, O at 2.08, O at 2.08, O at 2.23 Å", "atoms_with_most_spin": [{"atom": "Ag110", "spin": 0.48}, {"atom": "O41", "spin": 0.14, "from_the_added_atom_angstrom": 2.1, "bonds": "Zr at 2.02, Zr at 2.02, Ag at 2.08 Å"}, {"atom": "O32", "spin": 0.14, "from_the_added_atom_angstrom": 2.1, "bonds": "Al at 1.78, Zr at 2.04, Ag at 2.05 Å"}, {"atom": "O81", "spin": 0.11, "from_the_added_atom_angstrom": 2.2, "bonds": "Zr at 2.02, Zr at 2.07, Ag at 2.23 Å"}], "unpaired_electrons_tried_in_either_method": [1], "starts": {"HSE06": 2, "r²SCAN": 16}, "largest_force_ev_per_angstrom": 0.01, "relaxed_positions_of_atoms_that_moved_over_0.15_angstrom": {"Al5": [3.67, 1.6, 3.8], "Al8": [5.05, 5.02, 1.33], "Al14": [2.21, 8.72, 10.12], "Al16": [6.37, 0.41, 9.95], "Al18": [8.17, 9.03, 10.27], "O21": [1.42, 4.56, 6.1], "O23": [5.17, 3.89, 10.6], "O24": [7.48, 2.99, 1.75], "O26": [0.08, 1.51, 9.39], "O28": [2.98, 10.98, 3.35], "O29": [9.26, 4.96, 0.72], "O31": [1.12, 7.14, 6.18], "O32": [3.67, 7.71, 9.93], "O36": [7.96, 11.07, 4.35], "O38": [10.03, 4.4, 9.05], "O39": [3.53, 9.16, 1.27], "O40": [9.07, 2.33, 0.08], "O41": [1.41, 5.6, 9.65], "O45": [3.27, 2.2, 2.1], "O46": [9.93, 1.28, 2.25], "O49": [5.66, 8.87, 6.98], "O50": [0.83, 3.43, 1.07], "O55": [4.96, 0.64, 0.14], "O58": [3.16, 5.07, 1.3], "O61": [6.6, 6.22, 5.39], "O62": [6.65, 2.07, 9.27], "O63": [6.74, 5.43, 0.66], "O65": [1.2, 2.49, 7.57], "O66": [3.76, 1.32, 5.6], "O68": [6.37, -2.12, 10.46], "O71": [0.29, 4.13, 3.47], "O74": [2.5, 2.91, 4.42], "O75": [3.49, 9.24, 7.95], "O81": [5.37, 6.37, 8.2], "O84": [7.44, 4.37, 8.14], "O86": [3.03, 3.87, 8.6], "O87": [5.81, 10.59, 8.63], "O88": [2.0, 9.71, 5.78], "O89": [5.53, 1.56, 3.67], "Zr92": [9.76, 0.63, 10.92], "Zr93": [5.72, 4.93, 6.82], "Zr94": [4.49, -0.15, 6.84], "Zr98": [5.31, 8.32, 8.88], "Zr100": [2.2, 3.87, 2.58], "Zr102": [10.34, 6.36, 9.89], "Zr104": [5.36, 7.94, 5.23], "Zr105": [7.37, 3.84, 10.39], "Zr106": [4.41, 2.5, 9.43], "Zr107": [1.11, 3.6, 9.63], "Zr109": [2.99, 3.0, 6.53], "Ag110": [3.41, 5.86, 9.11]}}, {"charge": "−2", "unpaired_electrons": 0, "carriers": "on or beside the defect", "lowest_of_the_charges_tried_at_fermi_levels": "above 2.22 eV", "formation_energy_in_r2scan_ev": 10.74, "correction_included_in_hse06_ev": 0.07, "bonds_of_the_added_Ag": "O at 2.13, O at 2.15, O at 2.42 Å", "unpaired_electrons_tried_in_either_method": [0, 2], "starts": {"HSE06": 1, "r²SCAN": 14}, "largest_force_ev_per_angstrom": 0.021, "relaxed_positions_of_atoms_that_moved_over_0.15_angstrom": {"Al3": [1.69, 11.77, 9.08], "Al5": [3.61, 1.63, 3.87], "Al8": [5.03, 5.03, 1.32], "Al14": [2.22, 8.67, 10.02], "Al16": [6.34, 0.47, 10.03], "Al18": [8.18, 9.06, 10.28], "O21": [1.4, 4.67, 6.12], "O23": [5.14, 3.92, 10.58], "O24": [7.45, 2.95, 1.72], "O26": [0.13, 1.54, 9.36], "O27": [7.65, 8.81, 8.55], "O28": [2.93, 11.02, 3.43], "O29": [9.21, 4.91, 0.64], "O30": [9.8, 9.77, 9.78], "O32": [3.76, 7.82, 9.92], "O38": [10.01, 4.38, 8.92], "O39": [3.73, 9.31, 1.48], "O40": [9.09, 2.33, 0.05], "O41": [1.27, 5.59, 9.94], "O49": [5.68, 9.14, 6.99], "O50": [0.79, 3.35, 1.13], "O58": [3.15, 5.07, 1.35], "O62": [6.63, 2.09, 9.27], "O63": [6.73, 5.43, 0.63], "O65": [1.06, 2.59, 7.34], "O68": [6.44, -2.18, 10.48], "O69": [6.4, 0.61, 6.2], "O71": [0.23, 4.16, 3.48], "O74": [2.26, 2.86, 4.49], "O75": [3.44, 9.26, 7.9], "O76": [1.46, 7.63, 0.73], "O77": [9.51, 6.58, 7.83], "O80": [2.45, 1.99, 10.23], "O81": [5.56, 6.73, 7.62], "O86": [2.91, 3.86, 8.63], "O87": [5.55, 10.64, 8.81], "O88": [2.0, 9.77, 5.77], "O89": [5.53, 1.55, 3.67], "Zr90": [3.07, 0.32, 1.15], "Zr92": [9.77, 0.63, 10.92], "Zr93": [5.73, 4.93, 6.75], "Zr98": [5.34, 8.45, 8.86], "Zr100": [2.14, 3.9, 2.61], "Zr102": [10.24, 6.29, 9.79], "Zr105": [7.35, 3.83, 10.39], "Zr106": [4.35, 2.52, 9.44], "Zr107": [1.07, 3.63, 9.68], "Ag110": [3.52, 5.87, 9.11]}}]}